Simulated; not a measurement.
{"formula": "HfCo4Sn", "space_group": "F-43m", "property": "Bader charges", "method": {"name": "r²SCAN, with Bader's analysis of the density", "program": "our DFT code", "known_error": "In our tests on over 100 crystals, our DFT code's and VASP's mean charges of an element differed by 0.01 e in the median, and by about 0.3 e at most, in perchlorates, where our DFT code's match a calculation with all the electrons."}, "notes": ["A Bader charge is not an oxidation state: in a salt it's usually smaller, and in an alloy it also counts how the atoms share the space.", "Our own script averages the atoms' charges, and gives any maximum of the density on a bond between two like atoms of a non-metal or metalloid to those atoms.", "Electrons between the atoms, as in an electride, count as an atom's unless the density has a maximum there.", "The values leave out spin–orbit coupling.", "The remaining notes are on the crystal's structure and ground state.", "r²SCAN puts the magnetic metals Cr, Fe and Co too low in energy beside many of their compounds, so one that has been made can seem unstable, most of all where that element is among its competing phases.", "r²SCAN can give a metal moments that are too large, or that the real one lacks, and can choose the wrong order."], "structure": {"cell": {"a": 6.909}, "sites": [["Hf", "4a", 0, 0, 0], ["Co", "16e", 0.6265, 0.6265, 0.6265], ["Sn", "4c", 0.25, 0.25, 0.25]], "relaxed_in": "r²SCAN", "starting_structure": "a calculated one from the Alexandria database"}, "values": {"mean_charges_e": {"Hf": 1.55, "Co": -0.38, "Sn": -0.04}, "mean_basin_volumes_Å3": {"Hf": 13.2, "Co": 12.7, "Sn": 18.5}}, "ground_state": {"method": "r²SCAN", "program": "our DFT code", "energy_above_hull_meV_per_atom": 105, "magnetic_order": "ferromagnetic"}, "run_times": {"this_property": ["Our DFT code, r²SCAN single point with Bader charges (6 atoms, 10×10×10 k-mesh, spin-polarised): 65 s on 4 vCPUs (Intel Xeon)."]}}